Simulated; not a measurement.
{"formula": "K2Mg(CO3)2", "space_group": "R-3m", "property": "the elastic constants, and the bulk, shear and Young's moduli, in a hybrid", "method": {"name": "small strains in a hybrid, starting from the crystal as relaxed in PBE0", "program": "dft", "run_in": "PBE0", "as_run": ["The DFT code strained the relaxed crystal in PBE0. Its stresses are corrected for a coarse k-mesh by runs of r²SCAN."], "by_quantity": ["bulk modulus: PBE0, Hill's mean"], "in_general": "The crystal is strained slightly along each independent direction, in the hybrid that relaxed it and its own magnetic order. Each cell's atoms are relaxed on a coarse k-mesh, and r²SCAN's change of stress on a fine one corrects for that, except in a magnetic or correlated insulator, or where a strain nearly closes r²SCAN's gap. The moduli are Hill's means at 0 K. The DFT code relaxes the crystal and each strained cell's atoms, and gives the stresses. Our own scripts combine them and fit the constants."}, "notes": ["The DFT code strained the relaxed crystal in PBE0. Its stresses are corrected for a coarse k-mesh by runs of r²SCAN."], "caution": "Some of these results are doubtful; see the notes after them.", "structure": {"cell": {"a": 5.152, "c": 17.594}, "sites": [["K", "6c", 0, 0, 0.2108], ["Mg", "3a", 0, 0, 0], ["C", "6c", 0, 0, 0.4029], ["O", "18h", 0.1437, 0.8563, 0.5958]], "relaxed_in": "PBE0", "starting_structure": "a calculated one from the Materials Project"}, "values": {"bulk_modulus_in_GPa": 55, "shear_modulus_in_GPa": 29, "Young's_modulus_in_GPa": 73}, "notes_on_the_results": {"notes": ["Elastic constants in GPa (atoms relaxed under strains of about 1%, x along a and y in the plane of a and b): C₁₁ = 162, C₁₂ = 51.8, C₁₃ = 23.7, C₃₃ = 54.9, C₄₄ = 13.1, C₁₄ = −1.1.", "A polycrystal, by Hill's mean: bulk modulus 55.3 GPa, shear modulus 28.6 GPa, Young's modulus 73.2 GPa, Poisson's ratio 0.28. The crystal is so anisotropic that the mean is only a rough guide, since Reuss's and Voigt's bounds put the bulk modulus between 46.4 and 64.2 GPa and the shear modulus between 22.2 and 35.0 GPa.", "Held at PBE0's lattice and not its own, and with its atoms relaxed, r²SCAN gives a bulk modulus of 56.1 GPa and a shear modulus of 27.5 GPa."]}, "run_times": {"this_calculation": ["r²SCAN relaxation in a fixed cell for the elastic constants (11 atoms, 196 k-points, 5 steps): 11 s on 4 vCPUs (AMD EPYC).", "r²SCAN relaxation in a fixed cell for the elastic constants, 4 runs (11 atoms, 196 k-points): from 10 s (5 steps) to 15 s (6 steps) on 16 vCPUs, summing to 46 s.", "PBE0 relaxation in a fixed cell for the elastic constants, 4 runs (11 atoms, 25 k-points): from 11 s to 22 s (both of those: 4 steps) on 16 vCPUs (Intel Xeon), summing to 58 s.", "r²SCAN single point for the elastic constants, 8 runs (11 atoms): from 5 s (25 k-points) to 11 s (196 k-points) on 4 vCPUs, summing to 65 s.", "Together these used 33 vCPU-minutes."]}}